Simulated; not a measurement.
{"formula": "ZnSiAs2", "space_group": "I-42d", "property": "relaxed structure and ground state", "method": {"name": "r²SCAN+rVV10", "program": "dft", "in_general": "The crystal is relaxed with density functional theory in a plane-wave PAW code, using r²SCAN+rVV10, with spin. That is r²SCAN, a meta-GGA functional, with the nonlocal rVV10 term for dispersion forces. DFT starts from a learned potential's guess (PET-MAD or PET-OMat) where that lies near the starting structure, and from the starting structure too where the guess goes far. A few collinear magnetic orders are tried wherever a moment survives, and the relaxation keeps the starting symmetry unless such an order lowers it. All this is at 0 K, for perfectly ordered crystals, without zero-point energy, spin–orbit coupling or a Hubbard U."}, "values": {"volume_Å3_per_atom": 21.24, "density_g_per_cm3": 4.75, "formation_energy_eV_per_atom": -0.268, "cohesive_energy_eV_per_atom": 3.42, "band_gap_eV": 1.36, "least_direct_gap_eV": 1.36, "magnetic_order": "none"}, "structure": {"cell": {"a": 5.586, "c": 10.893}, "sites": [["Zn", "4a", 0, 0, 0], ["Si", "4b", 0, 0, 0.5], ["As", "8d", 0.2623, 0.25, 0.125]], "relaxed_in": "r²SCAN+rVV10", "starting_structure": "a calculated one from the Materials Project", "before_relaxation": {"space_group": "I-42d", "cell": {"a": 5.607, "c": 10.939}, "sites": [["Zn", "4a", 0, 0, 0], ["Si", "4b", 0, 0, 0.5], ["As", "8d", 0.2628, 0.25, 0.125]]}}, "notes_on_the_results": {"notes": ["Relaxed ZnSiAs₂: space group I-42d, 8 atoms in the primitive cell, 21.24 Å³ per atom, 4.75 g/cm³", "Neighbours: Zn has 4 As at 2.44 Å [ZnAs₄ tetrahedron]. Si has 4 As at 2.36 Å [SiAs₄ tetrahedron]. As has 2 Si at 2.36 Å and 2 Zn at 2.44 Å. The shortest Zn–Zn distance is 3.90 Å, Zn–Si 3.90 Å and Si–Si 3.90 Å.", "Formation energy: −0.268 eV per atom, from hcp Zn (space group P6_3/mmc), Si (space group Fd-3m) and grey As (space group R-3m).", "Magnetism: no moments survive from a start with parallel spins.", "Band gap (r²SCAN+rVV10): 1.36 eV, direct, at Γ."]}, "run_times": {"this_calculation": ["r²SCAN+rVV10 single point, 2 runs (8 atoms): 14 s (245 k-points) and 39 s (75 k-points, spin-polarised) on 4 vCPUs (AMD EPYC).", "r²SCAN+rVV10 relaxation (8 atoms, 75 k-points, 4 steps): 50 s on 4 vCPUs (Intel Xeon).", "r²SCAN+rVV10 single point with band energies, 2 runs (8 atoms, 75 k-points): 10 s (bands at 11 k-points) and 27 s (bands at 61 k-points) on 4 vCPUs.", "Together these used 9.3 vCPU-minutes."]}}